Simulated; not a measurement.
{"step": "CH3N* → CH3* + N*", "face": "Ru(10-15)", "about": "Part of a network of reactions for the thermal atomic layer deposition of Ru on itself. The slab was cut from the crystal at rev-vdW-DF2's lattice (a = 2.711, c = 4.276 Å), and is 7.2 Å thick, with its lowest 50% of atoms held. It has narrow (0001) terraces, between steps of both close-packed sorts. In rev-vdW-DF2's tests of this slab with Cl, CO and an adatom, a finer k-mesh than the energies' moved an energy of adsorption by up to 0.01 eV (0.6%), a wider cell (where the site was the same) by 0.01 eV (0.6%), and more held layers by 0.13 eV (7.0%), where the percentages are of those energies' mean size.", "method": "Plane-wave PAW DFT in our DFT code. rev-vdW-DF2 made the structures and vibrations, from starts that learned potentials proposed, and r²SCAN+rVV10, optB88-vdW and RPBE are single points on those structures. optB88-vdW is close kin to rev-vdW-DF2, so their agreement shows little, and RPBE has no dispersion, so it binds large fragments too weakly. A star marks what is adsorbed. Each fragment is alone in its cell on a clean face, where a film that grows is crowded and rough. Energies are electronic, with no zero-point energy unless they say so. The slab is Ru80, with its lowest 40 atoms held, in a cell of 1.35 nm² by 22.5 Å, with a dipole correction. Its k-mesh is 2×2 shifted for structures and 3×3 for energies, which are extrapolated from a Gaussian smearing of 0.2 eV. Each energy had a search for lower electronic states. rev-vdW-DF2's also tested for a magnet, and the other methods have spin only where it found one. Wavenumbers are with the slab held still, so by the reduced mass the stretch of a bond to one of its atoms is too low, by up to about half where that atom is much the lighter. Reactants and products are each at their lowest found, and apart, from runs that aren't among those timed here. Atoms count as bonded within 1.22 times the sum of their covalent radii plus 0.1 Å, and hollows of different stacking aren't told apart.", "search": "The learned potential PET-MAD began 18 scans and 40 guesses with the bonds half made, and refined the lowest, which it also tried at 24 other places. Another learned potential climbed from 32 copies of the lowest tops. DFT tried 2 of the lowest paths, and a lower one may exist. Moves between sites and conformers are taken to be faster than the step. One calculator jumped between all these structures, which is the likely cause of any warning on its trajectory's energy.", "known_errors": ["Against 15 barriers of small molecules on Ru, Rh, Ir and NiAl, derived from measurements (three are those of functionals that match molecular beams, one of them RPBE), the mean absolute error was 0.41 eV (46% of the mean size) in rev-vdW-DF2, 0.50 (55%) in r²SCAN+rVV10, 0.35 (39%) in optB88-vdW and 0.16 (18%) in RPBE. On average rev-vdW-DF2 put the 7 from the gas 0.56 eV (77%) too low, the 5 splittings on the surface 0.29 eV (31%) too low and the 3 recombinations 0.28 eV (22%) too high. In rev-vdW-DF2, 29 differences between them of over 0.2 eV (0.87 on average) were 58% off, and 86% had the right sign. So rev-vdW-DF2 missed our pass mark (0.2 eV and 25%, with differences under 50% off and 85% right in sign). RPBE met it. Trends between faces are barely tested. No measured case had a halogen, a precursor or a large ligand, or was on Mo or a silicide.", "A random 162 steps were searched again on PET-MAD alone, about three times as hard and from another seed. In rev-vdW-DF2 its top was over 0.1 eV lower (about 14% of a typical barrier) in 24, and that much higher in 11. Only 10 of the lower ones were converged saddles that lead to the products, and those were at most 0.5 eV lower.", "As a test of the program alone, VASP made r²SCAN+rVV10 single points on the same structures for 1099 steps of smaller fragments without spin. Its barriers differed from our DFT code's by a mean 0.004 eV (0.6% of their mean size), and by at most 0.03."], "outcome": "The top is a saddle that was converged on DFT's forces, with a negative curvature along its mode. DFT relaxations from its two sides gave the structures before and after it. Those could stop at 0.05 eV/Å, so either may be a shelf and no true minimum.", "top_above_the_reactants_eV": {"rev-vdW-DF2": 1.36, "r²SCAN+rVV10": 1.36, "optB88-vdW": 1.34, "RPBE": 1.41, "range": "0.07 eV, 5% of their mean size (0.02 eV without RPBE)"}, "reaction_energy_eV": {"rev-vdW-DF2": -0.45, "r²SCAN+rVV10": -0.63, "optB88-vdW": -0.45, "RPBE": -0.41, "range": "0.22 eV, 45% of their mean size (0.18 eV without RPBE)", "signs": "agree"}, "rates": {"about": "By transition-state theory, at kT/h over the highest in free energy of the top and the two sides, with no tunnelling, diffusion or count of equivalent paths. Where two fragments meet, a constant is per site, and is to be multiplied by both coverages. The adsorbate's atoms vibrate harmonically on a rigid slab, with imaginary modes and those under 50 cm⁻¹ raised to that, which understates the entropy of what is loosely bound.", "°C": [200, 300, 400], "forward": {"rev-vdW-DF2_zero_point_change_to_the_top_eV": -0.12, "rev-vdW-DF2_prefactor_over_the_top_at_300_°C_per_s": "1.0e+13", "log10_rate_constant_per_s": {"rev-vdW-DF2": [-0.3, 2.1, 3.8], "r²SCAN+rVV10": [-0.3, 2.1, 3.8], "optB88-vdW": [-0.2, 2.2, 3.9], "RPBE": [-0.9, 1.6, 3.4], "range": [0.7, 0.6, 0.5], "range_without_RPBE": [0.1, 0.1, 0.1]}}, "backward": {"rev-vdW-DF2_zero_point_change_to_the_top_eV": 0.01, "rev-vdW-DF2_prefactor_over_the_top_at_300_°C_per_s": "9.9e+12", "log10_rate_constant_per_s": {"rev-vdW-DF2": [-6.4, -3.0, -0.6], "r²SCAN+rVV10": [-8.3, -4.5, -1.9], "optB88-vdW": [-6.2, -2.8, -0.5], "RPBE": [-6.5, -3.1, -0.6], "range": [2.1, 1.7, 1.4], "range_without_RPBE": [2.1, 1.7, 1.4]}}}, "in_rev-vdW-DF2": {"apart": {"CH3N*": "N to 3 Ru", "CH3*": "C to 2 Ru; H to 1 Ru", "N*": "N to 3 Ru"}, "along_the_path": {"before": {"eV_against_the_top_on_the_structures_mesh": -1.27, "parting_C1–N5_Å": 1.46, "bonded": "N to 3 Ru"}, "top": {"eV_against_the_top_on_the_structures_mesh": 0.0, "parting_C1–N5_Å": 1.93, "bonded": "C to 1 Ru; N to 3 Ru"}, "after": {"eV_against_the_top_on_the_structures_mesh": -1.75, "parting_C1–N5_Å": 3.27, "bonded": "C to 2 Ru; H to 1 Ru; N to 3 Ru"}}, "at_the_top": {"bonds_to_the_slab_Å": {"C1–Ru(s)": [2.29], "N5–Ru(s)": [1.93, 1.95, 1.96]}, "own_bonds_Å": {"C1–H2": 1.09, "C1–H3": 1.09, "C1–H4": 1.12}, "bader_charge_e": -0.74, "bader_charges_e": {"C1": -0.07, "H2": 0.06, "H3": 0.06, "H4": 0.04, "N5": -0.82}, "work_function_eV": {"clean": 4.87, "with_it": 4.63}, "d_band_centre_of_the_bonded_atoms_when_clean_eV": -1.39, "largest_move_of_a_slab_atom_Å": 0.18, "wavenumbers_cm-1": "615i 98 147 224 332 467 487 685 796 1114 1321 1381 2755 3054 3139", "structure_Å": "C1 0.00 0.00 2.11; H2 1.04 -0.15 2.39; H3 -0.53 0.73 2.73; H4 -0.56 -0.97 2.09; N5 0.30 1.23 0.66; Ru(s) -0.59 -0.34 -0.07; Ru(s) 1.56 1.33 -0.84; Ru(s) -0.91 2.54 -0.08"}}, "run_times": ["a search for a fragment's poses with the learned potential PET-MAD (85 atoms): 217 s on 16 vCPUs (AMD EPYC).", "a search for a step's saddles with the learned potential PET-MAD (85 atoms): 2,496 s on 16 vCPUs (Intel Xeon).", "rev-vdW-DF2 search for a saddle and its ends in our DFT code, with the learned potential PET-MAD choosing the steps (85 atoms): 1,221 s on 16 vCPUs (AMD EPYC).", "rev-vdW-DF2 relaxation of a slab in our DFT code (80 atoms): 45 s on 16 vCPUs (AMD EPYC).", "rev-vdW-DF2 single point on a slab in our DFT code, with a search for lower electronic states, 3 runs (80 to 85 atoms): 29 to 544 s each on 16 vCPUs (AMD EPYC, Intel Xeon).", "r²SCAN+rVV10 single point on a slab in our DFT code, with a search for lower electronic states, 2 runs (80 to 85 atoms): 156 to 213 s each on 16 vCPUs (AMD EPYC).", "optB88-vdW single point on a slab in our DFT code, with a search for lower electronic states, 2 runs (80 to 85 atoms): 54 to 88 s each on 16 vCPUs (AMD EPYC).", "RPBE single point on a slab in our DFT code, with a search for lower electronic states, 2 runs (80 to 85 atoms): 37 to 59 s each on 16 vCPUs (AMD EPYC).", "searches for saddles and their ends with a learned potential, and not DFT (85 atoms): 27 s on one shared H100.", "rev-vdW-DF2 force constants of an adsorbate by finite differences in our DFT code (85 atoms): 750 s on 16 vCPUs (AMD EPYC)."]}